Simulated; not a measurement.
{"formula": "Ba2Pt6GeB", "space_group": "R-3m", "property": "plasma frequency and Fermi velocity", "method": {"name": "r²SCAN", "program": "The DFT code and BoltzTraP2 26.3.1", "known_error": "In our tests on 28 metals, its plasma frequencies missed the measured ones by 13% in the median and were mostly too high, most of all in the magnets Fe and FeSn, at 1.7 and 2.6 times the measured."}, "notes": ["BoltzTraP2 interpolated the bands from 299 irreducible k-points. The sums over the Fermi surface are at 300 K, without spin–orbit coupling. The plasma frequency is Drude's, unscreened. All electrons are taken to have one mean free path λ, which isn't calculated. Correlations that make electrons heavier are left out."], "values": {"plasma_frequency_eV": 3.15, "rms_fermi_velocity_1e5_m_per_s": 5.77, "resistivity_times_mean_free_path_1e-16_ohm_m2": 30.3, "lowest_plasma_frequency_eV": 1.69, "highest_plasma_frequency_eV": 3.66, "resistivity_times_mean_free_path_along_best_axis_1e-16_ohm_m2": 22.4, "resistivity_times_mean_free_path_along_worst_axis_1e-16_ohm_m2": 102}, "structure": {"cell": {"a": 6.068, "c": 18.249}, "sites": [["Ba", "6c", 0, 0, 0.2856], ["Pt", "18h", 0.1513, 0.8487, 0.1104], ["Ge", "3a", 0, 0, 0], ["B", "3b", 0, 0, 0.5]], "relaxed_in": "r²SCAN", "starting_structure": "a calculated one from the Alexandria database"}, "ground_state": {"method": "r²SCAN", "program": "dft", "energy_above_hull_meV_per_atom": 23, "magnetic_order": "none"}, "notes_on_the_results": {"notes": ["The plasma frequency is 3.66 eV in the ab plane and 1.69 along c, with a root mean square of 3.15. On their own k-mesh, these sums have 0.22 states per eV and atom at the Fermi level.", "The resistivity times λ is 22.4 × 10⁻¹⁶ Ω m² in the ab plane and 102 along c, with a harmonic mean of 30.3."]}, "run_times": {"this_property": ["r²SCAN single point with band energies (10 atoms, 245 k-points, bands at 49 k-points): 19 s on 4 vCPUs (AMD EPYC).", "r²SCAN single point with band energies, 4 runs (10 atoms, 245 k-points): from 14 s (bands at 146 k-points) to 31 s (bands at 320 k-points) on 16 vCPUs, summing to 94 s.", "BoltzTraP2, band interpolation and Boltzmann transport, 3 runs (10 atoms, 7 bands): from 3 s (49 irreducible k-points) to 6 s (299 irreducible k-points) on 4 vCPUs (AMD EPYC), summing to 14 s.", "Together these used 27 vCPU-minutes."]}}